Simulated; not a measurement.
{"formula": "RuPd2Al3", "space_group": "P4/mmm", "property": "Mössbauer parameters", "of": {"nucleus": "99Ru"}, "method": {"name": "r²SCAN", "program": "dft", "known_error": "In our tests its isomer shifts missed 11 measured ones by 0.06 mm/s on average, of a range of 1.9."}, "notes": ["The parameters are for atoms at rest. Velocities are for the γ ray of 89.4 keV. The coupling is eQVzz, for the excited level's tabulated quadrupole moment Q of +231 mb (Stone, IAEA, INDC(NDS)-0833, 2021).", "The isomer shift is against Ru metal, from the density at the nucleus by a straight line that is fitted to the measured shifts of 11 sites. Four of those are complex ions, which we calculated in salts of our own choice. We haven't compared this nucleus's calculated couplings with measured ones."], "structure": {"cell": {"a": 3.067, "c": 8.814}, "sites": [["Ru", "1a", 0, 0, 0], ["Pd", "2g", 0, 0, 0.3357], ["Al", "1d", 0.5, 0.5, 0.5], ["Al", "2h", 0.5, 0.5, 0.1556]], "relaxed_in": "r²SCAN", "starting_structure": "a calculated one from the Alexandria database"}, "values": {"sites": {"Ru": {"isomer_shift_mm_per_s": -0.46, "quadrupole_coupling_mm_per_s": 0.23, "Vzz_1e21_V_per_m2": 2.95, "asymmetry": 0, "Vzz_axis": "along c"}}}, "ground_state": {"method": "r²SCAN", "program": "dft", "energy_above_hull_meV_per_atom": 28, "magnetic_order": "none"}, "notes_on_the_results": {"notes": ["By Löwdin's projections, Ru's d orbitals hold 7.70 electrons, and dxy + dx²−y² − (dxz + dyz)/2 − dz² is −0.07, with z along the axis of Vzz. These counts move charge from anions to cations, so they compare only between sites with like neighbours, and to about 0.03 electron. A positive imbalance makes Vzz more positive, but uneven p orbitals, which aren't counted, often outweigh it."]}, "run_times": {"this_property": ["r²SCAN single point with electric field gradients (6 atoms, 4,704 k-points): 8 s on 16 vCPUs (AMD EPYC).", "r²SCAN single point with electric field gradients (6 atoms, 2,250 k-points): 14 s on 4 vCPUs (AMD EPYC).", "r²SCAN single point (6 atoms, 1,024 k-points): 10 s on 4 vCPUs (AMD EPYC).", "Together these used 3.7 vCPU-minutes."]}}